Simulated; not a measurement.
{"formula": "CaMg4S5", "space_group": "C2/m", "property": "effective masses", "method": {"name": "r²SCAN without spin–orbit coupling or phonons, as the bare bands' conductivity masses, averaged over each edge's carriers at 300 K", "program": "The DFT code and BoltzTraP2 26.3.1", "known_error": "In our tests against HSE06 with spin–orbit coupling, r²SCAN's mean masses were 8% off for the electrons of 12 semiconductors and 13% off for the holes of nine, which were mostly too light."}, "notes": ["A carrier's mass is the harmonic mean over directions.", "The distance to the next band is the least at one k-point, among the states within 0.1 eV of the edge.", "Coordinates of k are in the reciprocal axes of the conventional cell.", "The remaining notes are on the crystal's structure and ground state.", "The gap in r²SCAN is typically 20 to 30% too narrow, by our tests."], "caution": "Some of these results are doubtful; see the notes after them.", "structure": {"cell": {"a": 12.441, "b": 3.749, "c": 9.207, "beta": 119.47}, "sites": [["Ca", "2a", 0, 0, 0], ["Mg", "4i", 0.1991, 0, 0.7941], ["Mg", "4i", 0.4014, 0, 0.5979], ["S", "2c", 0, 0, 0.5], ["S", "4i", 0.2058, 0, 0.3109], ["S", "4i", 0.3936, 0, 0.1095]], "relaxed_in": "r²SCAN", "starting_structure": "a calculated one from the Alexandria database"}, "values": {"electron_mass_mₑ": 0.56, "electron_masses_by_direction_mₑ": {"at 3° from [10−1]": 0.39, "along b": 0.44, "at 22° from the normal to the ab plane": 2.0}, "electron_density_of_states_mass_mₑ": 0.69, "effective_density_of_conduction_states_at_300_K_per_cm3": 1.4e+19, "conduction_bottom_at": "zone-boundary point k = (1, 0, 0)", "distance_to_the_next_conduction_band_eV": 0.13, "hole_mass_mₑ": 1.1, "hole_masses_by_direction_mₑ": {"at 9° from c": 0.85, "at 9° from the normal to the bc plane": 1.3, "along b": 1.5}, "hole_density_of_states_mass_mₑ": 2.0, "effective_density_of_valence_states_at_300_K_per_cm3": 7.3e+19, "valence_top_at": "Γ", "distance_to_the_next_valence_band_eV": 0.0}, "ground_state": {"method": "r²SCAN", "program": "dft", "energy_above_hull_meV_per_atom": 24, "magnetic_order": "none"}, "notes_on_the_results": {"notes": ["HSE06 puts the conduction bottom at zone-boundary point k = (0.5, 0.5, 0), so the electrons' masses may differ from these."]}, "run_times": {"this_property": ["r²SCAN single point with band energies (10 atoms, 54 k-points, bands at 85 k-points): 14 s on 4 vCPUs (AMD EPYC).", "r²SCAN single point with band energies, 4 runs (10 atoms, 54 k-points): from 9 s (bands at 320 k-points) to 17 s (bands at 289 k-points) on 16 vCPUs (AMD EPYC), summing to 49 s.", "BoltzTraP2, band interpolation and Boltzmann transport (10 atoms, 6 bands, 592 irreducible k-points): 7 s on 4 vCPUs (Intel Xeon).", "Together these used 14 vCPU-minutes."]}}